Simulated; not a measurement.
{"formula": "C4H9Cl3Sn", "space_group": "P2_1/m", "property": "orbital make-up of the electronic states", "method": {"name": "r²SCAN+rVV10, with Löwdin's projections of the states", "program": "our DFT code", "known_error": "In our tests on 61 crystals, our DFT code and VASP agreed within 0.05 eV on a centre and 1 point on a share nine times in ten, but another choice of orbitals often changes a share by 10 to 60% of itself, and typically moves a centre by 0.1 eV, or by 0.3 for an early metal's d and 0.7 for a metal's p."}, "notes": ["Our DFT code projects the states on free atoms' orbitals, made orthogonal by Löwdin's method, and our own script averages over energy, so counts and shares are approximate.", "A shell's centre is the mean energy of the middle 80% of its filled states, over all its element's atoms, and its marks are the means around their 10% and 90% points. Its count includes its share of the bonds, so a formally empty shell has one too.", "The shares of the highest filled and the lowest empty state are means over any states that are degenerate with them. Those within 0.3 eV can differ, since a flatter band nearby can outweigh that state.", "The rest of the states lies in shells that aren't named, such as most elements' outer s, or in no orbital, as between the atoms.", "These states are calculated without spin–orbit coupling, which would split Sn 5p.", "The remaining notes are on the crystal's structure and ground state.", "In a crystal of molecules, the gap in r²SCAN+rVV10 was typically 35 to 45% narrower than by G₀W₀ in our tests."], "values": {"filled_shells": {"Sn 5s": {"electrons_per_atom": 1.2, "centre_eV": -6.42, "lower_mark_eV": -14.5, "upper_mark_eV": -0.5}, "Sn 5p": {"electrons_per_atom": 1.6, "centre_eV": null, "lower_mark_eV": null, "upper_mark_eV": -0.9}, "C 2p": {"electrons_per_atom": 3.3, "centre_eV": null, "lower_mark_eV": null, "upper_mark_eV": -1.4}, "H 1s": {"electrons_per_atom": 0.8, "centre_eV": -4.68, "lower_mark_eV": -11.4, "upper_mark_eV": -1.7}, "Cl 3p": {"electrons_per_atom": 5.4, "centre_eV": -1.69, "lower_mark_eV": -3.8, "upper_mark_eV": -0.8}}, "shares_within_0.3_eV_of_the_valence_band_top_percent": {"Cl 3p": 37, "C 2p": 32, "H 1s": 13, "Sn 5s": 9, "Sn 5p": 8, "the rest": 2}, "shares_within_0.3_eV_of_the_conduction_band_bottom_percent": {"Sn 5s": 34, "Cl 3p": 25, "C 2p": 22, "H 1s": 7, "Sn 5p": 3, "the rest": 10}, "shares_of_the_highest_filled_state_percent": {"Cl 3p": 38, "C 2p": 32, "H 1s": 11, "Sn 5s": 9, "Sn 5p": 8, "the rest": 2}, "shares_of_the_lowest_empty_state_percent": {"Sn 5s": 34, "Cl 3p": 23, "C 2p": 22, "H 1s": 9, "Sn 5p": 2, "the rest": 10}}, "structure": {"cell": {"a": 6.172, "b": 9.932, "c": 7.676, "beta": 112.59}, "sites": [["Sn", "2e", 0.0711, 0.25, 0.0025], ["C", "2e", 0.0451, 0.25, 0.7062], ["C", "2e", 0.7859, 0.25, 0.5802], ["C", "4f", 0.171, 0.1235, 0.6845], ["H", "2e", 0.772, 0.25, 0.4335], ["H", "4f", 0.0873, 0.0314, 0.7048], ["H", "4f", 0.1659, 0.1229, 0.54], ["H", "4f", 0.305, 0.6605, 0.4006], ["H", "4f", 0.3548, 0.1221, 0.7806], ["Cl", "2e", 0.7325, 0.25, 0.0727], ["Cl", "4f", 0.2821, 0.0679, 0.1893]], "relaxed_in": "r²SCAN+rVV10", "starting_structure": "a measured one from the Crystallography Open Database"}, "ground_state": {"method": "r²SCAN+rVV10", "program": "our DFT code", "energy_above_hull_meV_per_atom": 38, "magnetic_order": "none"}, "notes_on_the_results": {"notes": ["Part of Sn 5p lies far down, among the s bands, which pull its lower mark down to −14.3 eV, and can pull its centre too, which comes out at −5.56 eV, so neither is given as a value.", "Part of C 2p lies far down, among the s bands, which pull its lower mark down to −8.1 eV, and can pull its centre too, which comes out at −3.68 eV, so neither is given as a value.", "Energies are from the valence-band top, and states are counted down to −12 eV, or −17 for Sn 5s, Sn 5p, C 2p and Cl 3p. A shell may have gaps between its marks, so its centre is a mean and needn't be a level. Weight in a distant band can pull a mark far out, and the centre too.", "The remaining notes are on the crystal's structure and ground state.", "Its volume ends 5% smaller than in the measured structure from which it began. The calculation leaves out thermal and zero-point expansion."]}, "run_times": {"this_property": ["Our DFT code, r²SCAN+rVV10 single point with density of states (34 atoms, 60 k-points, 480-point k-mesh for the density of states): 42 s on 16 vCPUs (AMD EPYC)."]}}